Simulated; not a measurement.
{"formula": "Zr3TeI7", "space_group": "P3m1", "property": "a calculation that gave no result", "of": {"calculation": "a fit to the energies of spin orders", "settings": {"transition": "Curie"}}, "method": {"name": "a fit to the energies of spin orders, for the crystal as relaxed in r²SCAN+rVV10", "program": "The DFT code for the ground state"}, "notes": ["The remaining notes are on the crystal's structure and ground state.", "Without a U, the gap in r²SCAN+rVV10 of a compound with moments on an open d shell can be several times too narrow.", "r²SCAN+rVV10 can choose the wrong magnetic order, or give one to a crystal that really has none."], "caution": "Some of these results are doubtful; see the notes after them.", "structure": {"cell": {"a": 8.063, "c": 6.976}, "sites": [["Zr", "3d", 0.1444, 0.8556, 0], ["Te", "1a", 0, 0, 0.286], ["I", "1b", "1/3", "2/3", 0.767], ["I", "3d", 0.5002, 0.4998, 0.2273], ["I", "3d", 0.831, 0.169, 0.735]], "relaxed_in": "r²SCAN+rVV10", "starting_structure": "a calculated one from the Alexandria database"}, "ground_state": {"method": "r²SCAN+rVV10", "program": "dft", "energy_above_hull_meV_per_atom": 9, "magnetic_order": "ferromagnetic"}, "notes_on_the_results": {"notes": ["Those differ slightly, which adds to the error of any difference between the runs, and can by itself fail a check.", "The calculation in r²SCAN+rVV10 gave no ordering temperature. The couplings were to be fitted to the energies of collinear orders. 11 runs were made, in cells of up to 22 atoms, of which 4 are left out, for moments that changed their sizes or directions. The k-meshes have 30 to 80 points. That leaves too few to fix the couplings, so there are no values. Spins that turn over or change size with their order don't follow a Heisenberg model."]}, "run_times": {"this_calculation": ["r²SCAN+rVV10 single point, 4 runs (spin-polarised): from 6.2 min (11 atoms, 80 k-points) to 18 min (22 atoms, 36 k-points) on 16 vCPUs (Intel Xeon), summing to 51 min.", "r²SCAN+rVV10 single point, 6 runs (22 atoms, spin-polarised): from 19 s (36 k-points) to 50 s (30 k-points) on 16 vCPUs (Intel Xeon), summing to 3.3 min.", "r²SCAN+rVV10 single point (11 atoms, 80 k-points, spin-polarised): 60 s on 4 vCPUs (Intel Xeon).", "Together these used 14 vCPU-hours."]}}